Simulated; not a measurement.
{"formula": "YSc2P3", "space_group": "P-3m1", "property": "electric field gradients and quadrupole couplings", "method": {"name": "r²SCAN", "program": "dft", "known_error": "In our tests on 74 crystals, 83 quadrupole couplings of various elements lay typically 10% from the measured ones, and within 25% four times in five, though small ones can be far off."}, "notes": ["The gradients are for atoms at rest. Vzz is the tensor's principal value of largest size. A coupling is the size of eQVzz/h, for the isotope's tabulated quadrupole moment Q (Stone, IAEA, INDC(NDS)-0833, 2021). A site's number counts its element's sites in the structure's order."], "caution": "Some of these results are doubtful; see the notes after them.", "structure": {"cell": {"a": 3.851, "c": 9.416}, "sites": [["Y", "1a", 0, 0, 0], ["Sc", "2d", "1/3", "2/3", 0.3396], ["P", "1b", 0, 0, 0.5], ["P", "2d", "1/3", "2/3", 0.8198]], "relaxed_in": "r²SCAN", "starting_structure": "a calculated one from the Open Quantum Materials Database"}, "values": {"sites": {"Y": {"Vzz_1e21_V_per_m2": 0.01}, "Sc": {"Vzz_1e21_V_per_m2": 0.03}, "P1": {"Vzz_1e21_V_per_m2": 0.0}, "P2": {"Vzz_1e21_V_per_m2": 0.11, "asymmetry": 0.0}}}, "ground_state": {"method": "r²SCAN", "program": "dft", "energy_above_hull_meV_per_atom": 19, "magnetic_order": "none"}, "notes_on_the_results": {"notes": ["At P1, Vzz is under 0.005 in size, and is counted as zero.", "At Y and P2, a coarser mesh of k-points may change the gradient by up to a quarter, or by 0.04 × 10²¹ V/m² where it is small.", "At Y the asymmetry comes out as 0.00. Only Vzz is given as a value, and it shows only that the gradient is near zero, since in a metal so small a one may be mostly the k-mesh's noise.", "At Sc the asymmetry comes out as 0.00, with Vzz along c, and 45Sc's coupling and highest NQR line as 0.133 and 0.029 MHz. Only Vzz is given as a value, and it shows only that the gradient is near zero, since in a metal so small a one may be mostly the k-mesh's noise."]}, "run_times": {"this_property": ["r²SCAN single point with electric field gradients (6 atoms, 3,087 k-points): 9 s on 16 vCPUs (Intel Xeon).", "r²SCAN single point with electric field gradients (6 atoms, 2,023 k-points): 14 s on 4 vCPUs (AMD EPYC).", "Together these used 3.3 vCPU-minutes."]}}